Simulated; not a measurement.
{"formula": "ScZr9O20", "space_group": "P1", "property": "relaxed structure and formation energy", "method": {"name": "r²SCAN", "program": "dft", "known_error": "On oxides and halides in our tests, it missed measured formation enthalpies by 0.07 eV per atom and volumes by 1% on average. Its competing phases and elements may have used any of our builds. Put on one zero, their energies agreed within 0.13 meV per atom in nine of ten, but about one magnetic run in fifty ended in another state."}, "notes": ["A learned potential took the relaxation's first steps, and DFT finished it. No distortion of lower symmetry was looked for, except any that an order of spins or orbitals brings, so the crystal may be unstable against one.", "The hull is built from a list of measured and predicted phases of these elements, in the same method. Most of those were relaxed by a learned potential and then loosely by DFT, which in a few left the potential's cell as it was.", "In our tests the cohesive energies of 22 transition metals missed by 0.4 eV per atom on average, and a compound carries its elements' errors in proportion.", "The states at the Fermi level are averaged over about 0.1 eV.", "A label such as Zr1 counts that element's sites, in the structure's order.", "The formation energy is relative to hcp Sc (ferromagnetic in r²SCAN, unlike the real metal; the moments lower that metal by about 40 meV per Sc atom), ω-Zr (lower in r²SCAN than its usual form) and O₂ molecules.", "Our list of phases has no other structure of this formula, so none was compared.", "The relaxed crystal is itself among the listed phases, one from the Materials Project.", "Without a U, r²SCAN can turn an insulating oxide or halide with moments into a metal.", "r²SCAN can give a metal moments that are too large, or that the real one lacks, and can choose the wrong order."], "caution": "Some of these results are doubtful; see the notes after them.", "structure": {"cell": {"a": 6.317, "b": 7.281, "c": 8.083, "alpha": 77.34, "beta": 75.37, "gamma": 72.56}, "sites": [["Sc", "1a", -0.0025, 0.0017, 0.0007], ["Zr", "1a", 0.0001, 0.4991, 0.9997], ["Zr", "1a", 0.198, 0.8005, 0.6092], ["Zr", "1a", 0.2003, 0.2989, 0.6042], ["Zr", "1a", 0.3889, 0.6061, 0.1983], ["Zr", "1a", 0.397, 0.0996, 0.1947], ["Zr", "1a", 0.6014, 0.8979, 0.8045], ["Zr", "1a", 0.6075, 0.3958, 0.8028], ["Zr", "1a", 0.7957, 0.1985, 0.3935], ["Zr", "1a", 0.7944, 0.7019, 0.3979], ["O", "1a", 0.0223, 0.6681, 0.1668], ["O", "1a", 0.0728, 0.2258, 0.1479], ["O", "1a", 0.1063, 0.076, 0.4662], ["O", "1a", 0.1841, 0.6225, 0.4424], ["O", "1a", 0.2178, 0.4818, 0.762], ["O", "1a", 0.291, 0.0171, 0.731], ["O", "1a", 0.319, 0.8822, 0.0592], ["O", "1a", 0.381, 0.4199, 0.0394], ["O", "1a", 0.4108, 0.2731, 0.362], ["O", "1a", 0.4753, 0.8244, 0.3409], ["O", "1a", 0.5203, 0.6747, 0.6605], ["O", "1a", 0.5821, 0.2282, 0.6352], ["O", "1a", 0.6117, 0.0879, 0.9556], ["O", "1a", 0.6794, 0.6187, 0.9413], ["O", "1a", 0.7057, 0.4814, 0.2653], ["O", "1a", 0.7774, 0.0161, 0.2392], ["O", "1a", 0.8126, 0.8778, 0.5622], ["O", "1a", 0.8867, 0.4246, 0.538], ["O", "1a", 0.9259, 0.279, 0.8583], ["O", "1a", 0.9764, 0.8208, 0.8432]], "relaxed_in": "r²SCAN", "before_relaxation": {"source": "a calculated one from the Materials Project", "space_group": "P1", "cell": {"a": 6.386, "b": 7.36, "c": 8.126, "alpha": 77.1, "beta": 75.37, "gamma": 72.19}, "sites": [["Sc", "1a", 0, 0, 0], ["Zr", "1a", 0.0001, 0.5002, 0.9997], ["Zr", "1a", 0.1975, 0.8007, 0.606], ["Zr", "1a", 0.1993, 0.2989, 0.6021], ["Zr", "1a", 0.3937, 0.6043, 0.1997], ["Zr", "1a", 0.4005, 0.0992, 0.1981], ["Zr", "1a", 0.5997, 0.9002, 0.8029], ["Zr", "1a", 0.6056, 0.396, 0.8006], ["Zr", "1a", 0.7995, 0.1985, 0.3953], ["Zr", "1a", 0.7989, 0.7017, 0.399], ["O", "1a", 0.028, 0.6783, 0.1616], ["O", "1a", 0.0723, 0.2194, 0.1462], ["O", "1a", 0.1222, 0.0824, 0.4601], ["O", "1a", 0.1748, 0.6174, 0.444], ["O", "1a", 0.2259, 0.4831, 0.7589], ["O", "1a", 0.2776, 0.0144, 0.7384], ["O", "1a", 0.3269, 0.8854, 0.0577], ["O", "1a", 0.3757, 0.4173, 0.041], ["O", "1a", 0.4223, 0.2829, 0.3584], ["O", "1a", 0.4731, 0.817, 0.3422], ["O", "1a", 0.5257, 0.6816, 0.6584], ["O", "1a", 0.5752, 0.2177, 0.6398], ["O", "1a", 0.6217, 0.0885, 0.9558], ["O", "1a", 0.6739, 0.6158, 0.9422], ["O", "1a", 0.721, 0.4847, 0.2591], ["O", "1a", 0.7729, 0.0146, 0.2417], ["O", "1a", 0.8231, 0.8831, 0.559], ["O", "1a", 0.8757, 0.4172, 0.5412], ["O", "1a", 0.929, 0.2842, 0.8576], ["O", "1a", 0.9718, 0.8152, 0.844]]}}, "values": {"formation_energy_eV_per_atom": -3.616, "energy_above_hull_meV_per_atom": 74, "cohesive_energy_eV_per_atom": 7.35, "band_gap_eV": 0.0, "states_at_fermi_level_per_eV_per_atom": 0.24, "unenhanced_sommerfeld_coefficient_mJ_per_K2_per_mol_of_atoms": 0.57, "density_g_per_cm3": 5.81, "volume_Å3_per_atom": 11.3, "magnetic_order": "ferromagnetic", "kind_of_order_is_decided_in_this_method": false, "net_moment_μB_per_formula_unit": 1.0, "dimensions_of_bonding": 3, "is_polar": true, "nearest_neighbours_Å": {"Zr–O": 2.05, "Sc–O": 2.07}, "neighbours": {"Sc": "8 O (4 at 2.07 to 2.09 and 4 at 2.43 to 2.49 Å) [distorted ScO₈ cube]", "Zr1, Zr3, Zr5, Zr6 and Zr9": "8 O (4 at 2.06 to 2.08 and 4 at 2.33 to 2.49 Å)", "Zr2, Zr4, Zr7 and Zr8": "8 O at 2.05 to 2.48 Å", "O1, O2, O6 and O13": "3 Zr at 2.06 to 2.31 Å and 1 Sc at 2.43 to 2.49 Å", "O3, O4, O9, O10, O11, O12, O15, O17 and O18": "4 Zr (2 at 2.07 to 2.10 and 2 at 2.37 to 2.49 Å, the nearest two 121 to 125° apart)", "O5, O8 and O14": "4 Zr (2 at 2.07 to 2.09 and 2 at 2.36 to 2.44 Å, the nearest two 120 to 121° apart)", "O7, O16, O19 and O20": "3 Zr (1 at 2.05 to 2.06 and 2 at 2.33 to 2.40 Å) and 1 Sc at 2.07 to 2.09 Å"}, "shortest_distances_of_other_pairs_Å": {"Sc–Zr": 3.55, "Zr–Zr": 3.55}, "lowest_mixture_of_other_formulas": [{"formula": "ZrO2", "space_group": "P2_1/c", "share_of_atoms": 0.9, "formation_energy_eV_per_atom": -3.742, "structure_is_from": "the Materials Project"}, {"formula": "Sc2O3", "space_group": "Ia-3", "share_of_atoms": 0.083, "formation_energy_eV_per_atom": -3.857, "structure_is_from": "the Materials Project"}, {"formula": "O2", "space_group": "C2/m", "share_of_atoms": 0.017, "formation_energy_eV_per_atom": -0.028, "structure_is_from": "the Materials Project"}], "energy_above_that_mixture_meV_per_atom": 74}, "notes_on_the_results": {"notes": ["Through its 8 O, Sc shares edges with 12 Zr. Through its 8 O, each Zr shares edges with 1 to 2 Sc and 10 to 11 Zr.", "The magnetic order is undecided, since the lowest states are too close to rank with confidence.", "Its Fermi level lies about 0.2 eV below a gap of about 4.4 eV, with 1 hole between them for every 30 atoms. A functional without exact exchange, or a high symmetry, can spread out a carrier that the real crystal traps."]}, "run_times": {"relaxation_and_ground_state": ["The learned potential PET-MAD, first guess at the structure, which DFT may not use (30 atoms): 15 s on 4 vCPUs (AMD EPYC).", "r²SCAN single point, 16 runs: from 16 s (30 atoms, 60 k-points, light settings) to 2.5 min (30 atoms, 270 k-points, spin-polarised) on 16 vCPUs (AMD EPYC), summing to 12 min.", "r²SCAN relaxation, 2 runs (30 atoms, 120 k-points): 71 s (6 steps) and 4.4 min (spin-polarised, 12 steps) on 16 vCPUs (AMD EPYC).", "r²SCAN single point with band energies, 3 runs (30 atoms, 270 k-points, spin-polarised): from 2.0 min (bands at 15 k-points) to 4.1 min (bands at 357 k-points) on 16 vCPUs (AMD EPYC), summing to 8.6 min.", "Together these used 6.9 vCPU-hours."]}}